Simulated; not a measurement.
{"formula": "K2PbP2O7", "space_group": "P-1", "property": "refractive index and optical absorption", "method": {"name": "r²SCAN by independent particles, moved to HSE06's gap, without excitons, local fields, phonons or spin–orbit coupling", "program": "dft", "known_error": "In our tests on 54 crystals with direct gaps over 1.2 eV, it missed the refractive index measured below the gap by 3% on average, while Abbe numbers were about a quarter too high, and absorption near the edge was often only half the measured."}, "notes": ["If p, d or f levels of Pb form a band edge, spin–orbit coupling mixes them, which can brighten a weak or forbidden transition, though not one that parity forbids, and can shrink the spread between polarisations.", "The onsets share the error of HSE06's gap. In our tests on 56 compounds of Tl, Pb or Bi, HSE06 without spin–orbit coupling missed the measured gap by 0.5 eV on average, and was usually too wide.", "Coordinates of k are in the reciprocal axes of the conventional cell.", "The remaining notes are on the crystal's structure and ground state.", "The gap in r²SCAN is typically 20 to 30% too narrow, by our tests.", "With spin–orbit coupling a gap in r²SCAN is usually too narrow, so it needn't be nearer the real one than the gap without."], "caution": "Some of these results are doubtful; see the notes after them.", "structure": {"cell": {"a": 5.646, "b": 6.928, "c": 10.053, "alpha": 103.23, "beta": 98.32, "gamma": 105.92}, "sites": [["K", "2i", 0.112, 0.2655, 0.0047], ["K", "2i", 0.329, 0.5925, 0.7672], ["Pb", "2i", 0.139, 0.1442, 0.378], ["P", "2i", 0.2742, 0.6722, 0.3732], ["P", "2i", 0.4834, 0.8877, 0.176], ["O", "2i", 0.0565, 0.7601, 0.3529], ["O", "2i", 0.2015, 0.4477, 0.279], ["O", "2i", 0.2461, 0.9851, 0.817], ["O", "2i", 0.3086, 0.0239, 0.1844], ["O", "2i", 0.3771, 0.6915, 0.0541], ["O", "2i", 0.3857, 0.6955, 0.5244], ["O", "2i", 0.4962, 0.1868, 0.6802]], "relaxed_in": "r²SCAN", "starting_structure": "a guess, made by putting other elements into another crystal's structure, and relaxing or resizing it with learned potentials"}, "values": {"refractive_index_at_long_wavelengths": 1.71, "electronic_permittivity": 2.91, "refractive_index_at_589_nm": 1.73, "refractive_index_at_589_nm_by_polarisation": {"at 9° from c": 1.71, "at 19° from a": 1.73, "at 36° from b": 1.74}, "birefringence_at_long_wavelengths": 0.026, "birefringence_at_589_nm": 0.028, "abbe_number": 45, "onset_of_direct_absorption_at_1_per_μm_eV": 5.75, "onset_above_band_gap_eV": 0.02, "onset_of_direct_absorption_at_10_per_μm_eV": 5.98, "direct_absorption_at_589_nm_per_μm": 0, "efficiency_of_an_ideal_solar_cell_0.5_μm_thick_by_direct_absorption_percent": 0.0}, "ground_state": {"method": "r²SCAN", "program": "dft", "energy_above_hull_meV_per_atom": 0, "magnetic_order": "none"}, "notes_on_the_results": {"notes": ["Every transition is moved up by 0.85 eV, which makes the least direct gap 5.75 eV, as in HSE06. That is also its band gap, to within 0.02 eV.", "The transition across r²SCAN's least direct gap, at a point near k = (0.47, −0.47, 0.03), is weak: its Kane energy 2|p|²/m is 0.91 eV, as a mean over polarisations. The first transition at that point whose mean Kane energy is 1 eV or more lies 0.45 eV higher.", "Some polarisation reaches 1 per μm at 5.75 eV, and at 5.96 eV all of them do, a spread of 0.22 eV. The first polarisation lies at 30° from a and the last at 28° from c, 87° apart.", "Up to 13 eV, the mean ε₂, smoothed by 0.1 eV, has peaks of 2.7 at 7.5 eV, 2.7 at 8.1 eV and 2.8 at 11.6 eV.", "Spin–orbit coupling, which is left out, narrows the least direct gap by 0.42 eV, and may move the onsets by as much."]}, "run_times": {"this_property": ["HSE06 single point with band energies (24 atoms, 18 k-points, bands at 8 k-points): 26 s on 16 vCPUs (Intel Xeon).", "r²SCAN single point with independent-particle optics (24 atoms, 60 k-points, 160 bands, k·p interpolation between the k-points): 53 s on 16 vCPUs (Intel Xeon).", "r²SCAN single point with independent-particle optics (24 atoms, 60 k-points, 1 k-point for the optics, 47 empty bands): 20 s on 16 vCPUs (Intel Xeon).", "Together these used 26 vCPU-minutes."]}}